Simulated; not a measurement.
{"formula": "BaSr(SeO4)2", "space_group": "R-3", "property": "Seebeck coefficient against doping and temperature", "of": {"carriers": "electrons"}, "method": {"name": "Boltzmann equation at a constant relaxation time, on HSE06's bands with spin–orbit coupling, as our own script fitted them to its levels and r²SCAN's", "program": "The DFT code and BoltzTraP2 26.3.1", "known_error": "In our only tests with gaps over 1 eV in r²SCAN, on three oxides and TiCoSb, whose gaps reach 2.2 eV, it fell short of all 14 measured coefficients, typically by a third."}, "notes": ["BoltzTraP2 interpolated the bands from 93 k-points that symmetry leaves distinct, and misses further points near the edges by about 3 meV.", "Each mass is that of one parabolic band with as many electrons and the same conductivity or Seebeck coefficient.", "The values without an axis are for grains of all orientations side by side.", "While one sign of carrier conducts, the coefficient depends on how the relaxation time changes with energy, and not on its length. The second set of values has scattering in proportion to the density of states, which in doped crystals missed measurements by more, nearly always falling short, and sometimes had the wrong sign.", "The highest power factor is sought among the dopings of 10¹⁷ to 10²¹ per cm³ that give the coefficient the carriers' own sign, and leave the Fermi level within 0.5 eV of the gap.", "Doping only moves the Fermi level in the static crystal's bands, which is crude at 10²¹ per cm³. Phonon drag and polarons are left out, and whether the crystal can be so doped or so heated isn't calculated.", "The remaining notes are on the crystal's structure and ground state.", "The gap in r²SCAN is typically 20 to 30% too narrow, by our tests."], "caution": "Some of these results are doubtful; see the notes after them.", "values": {"net_doping_per_cm3": [1e+18, 1e+19, 1e+20, 1e+21], "seebeck_coefficient_microvolt_per_K": {"300 K": [-408, -217, -71, null], "600 K": [-498, -303, -128, null], "900 K": [-552, -355, -171, null]}, "seebeck_coefficient_with_scattering_by_density_of_states_microvolt_per_K": {"300 K": [-357, -172, -45, null], "600 K": [-448, -254, -88, null], "900 K": [-500, -303, -123, null]}, "seebeck_coefficient_by_axis_microvolt_per_K": {"a": {"300 K": [-407, -217, -71, null], "600 K": [-499, -303, -128, null], "900 K": [-552, -355, -171, null]}, "c": {"300 K": [-408, -217, -71, null], "600 K": [-498, -303, -127, null], "900 K": [-552, -355, -170, null]}}, "conductivity_over_relaxation_time_1e18_per_ohm_m_s": {"300 K": [0.054, 0.53, 5.1, null], "600 K": [0.051, 0.51, 4.9, null], "900 K": [0.049, 0.49, 4.8, null]}, "conductivity_over_relaxation_time_by_axis_1e18_per_ohm_m_s": {"a": {"300 K": [0.055, 0.54, 5.2, null], "600 K": [0.053, 0.52, 5.0, null], "900 K": [0.051, 0.5, 4.9, null]}, "c": {"300 K": [0.051, 0.51, 4.8, null], "600 K": [0.049, 0.49, 4.7, null], "900 K": [0.047, 0.47, 4.5, null]}}, "fermi_level_above_the_conduction_band_bottom_eV": {"300 K": [-0.06, 0.01, 0.14, null], "600 K": [-0.17, -0.04, 0.13, null], "900 K": [-0.31, -0.12, 0.1, null]}, "conductivity_mass_in_electron_masses": {"300 K": [0.53, 0.53, 0.56, null], "600 K": [0.55, 0.55, 0.57, null], "900 K": [0.57, 0.57, 0.59, null]}, "seebeck_mass_in_electron_masses": {"300 K": [0.51, 0.51, 0.52, null], "600 K": [0.52, 0.52, 0.53, null], "900 K": [0.53, 0.53, 0.53, null]}, "highest_power_factor_over_relaxation_time_1e10_W_per_m_K2_s": {"300 K": 3.0, "600 K": 8.1, "900 K": 14}, "doping_at_that_power_factor_per_cm3": {"300 K": 3e+19, "600 K": 9e+19, "900 K": 2e+20}, "seebeck_coefficient_at_that_power_factor_microvolt_per_K": {"300 K": -129, "600 K": -135, "900 K": -139}, "gap_of_these_bands_eV": 6.05}, "structure": {"cell": {"a": 5.334, "c": 23.062}, "sites": [["Ba", "3a", 0, 0, 0], ["Sr", "3b", 0, 0, 0.5], ["Se", "6c", 0, 0, 0.2548], ["O", "6c", 0, 0, 0.3262], ["O", "18f", 0.0219, 0.3967, 0.4346]], "relaxed_in": "r²SCAN", "starting_structure": "a calculated one from the Alexandria database"}, "ground_state": {"method": "r²SCAN", "program": "dft", "energy_above_hull_meV_per_atom": 52, "magnetic_order": "none"}, "notes_on_the_results": {"notes": ["The bands are r²SCAN's, corrected by a fit to HSE06's own levels at 36 k-points. Near the edges the fit misses a point that is left out of it by about 1 meV, on average.", "The bands have a gap of 6.05 eV, against a gap of 4.78 eV in r²SCAN with spin–orbit coupling.", "Within 0.3 eV of their bottom, the conduction bands have minima at Γ (one valley).", "A null Seebeck coefficient at one doping is where the Fermi level would lie over 0.5 eV beyond the gap, which wasn't calculated."]}, "run_times": {"this_property": ["r²SCAN+SOC single point with band energies, 5 runs (12 atoms, 49 k-points): from 7 s (bands at 19 k-points) to 17 s (bands at 9 k-points) on 16 vCPUs, summing to 66 s.", "Gaussian-process model of a hybrid's correction to the bands, 3 runs: 1 to 2 s each on 4 vCPUs (AMD EPYC), summing to 4 s.", "HSE06+SOC single point with band energies, 2 runs (12 atoms, 25 k-points, light settings): 73 s (bands at 18 k-points) and 73 s (bands at 13 k-points) on 16 vCPUs (AMD EPYC).", "BoltzTraP2, band interpolation and Boltzmann transport (12 atoms, 12 bands, 93 irreducible k-points): 5 s on 4 vCPUs (AMD EPYC).", "BoltzTraP2, band interpolation and search for valleys (12 atoms, 12 bands, 93 irreducible k-points): 3 s on 4 vCPUs (AMD EPYC).", "Together these used 57 vCPU-minutes."]}}